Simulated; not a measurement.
{"reaction": "LaBr2 → LaBr + Br", "what": "Loss of Br from lanthanum dibromide as a radical, in the gas", "about": "Each species is calculated as one uncharged molecule in vacuum, in its lowest form found, whatever its form in a real solid, liquid or vapour. Molecules are chosen to fill series, and some have never been made.", "series": ["Loss of Br from MBr2 as a radical, in the gas", "Loss of X from LaX2 as a radical, in the gas", "Loss of Br from LaBrₙ as a radical, in the gas"], "method": {"program": "The DFT code, in Gaussian basis sets, with all electrons and scalar relativity (X2C).", "structures": "Shapes, conformers and spins were searched with the learned potential OrbMol-v2. The lowest few of each spin were then relaxed in PBE0-D3(BJ), which also gave the harmonic vibrations. That used x2c-TZVPPall on C and H, and the energies' basis on other atoms.", "energies": "Single points on those structures, each with a search for lower electronic states, in x2c-TZVPPall (quadruple zeta from K on) with added diffuse functions, and with no counterpoise correction. Open shells are unrestricted, and so is a singlet where that lowers it. Each species has the spin that is lowest in ωB97M-V, which is the main method. ωB97M(2) is a double hybrid. Its second-order term can fail badly for a partly filled d shell, above all in the first row.", "CCSD(T)": "On restricted Hartree–Fock orbitals, in x2c-TZVPPall, plus MP2's change on going to x2c-QZVPPall with added diffuse functions. Hf to Hg instead have cc-pwCVTZ-PP and cc-pwCVQZ-PP, with core potentials. The valence is correlated, with any shells just under it, and the rest is frozen. It isn't extrapolated to a complete basis.", "thermal_terms": "An ideal gas at 1 bar, of rigid rotors with PBE0-D3(BJ)'s unscaled harmonic vibrations. The entropy of modes under about 100 cm⁻¹ is damped by Grimme's formula. Only one conformer counts, so entropies and free energies of floppy molecules are rough. All the methods share these terms, and the spin–orbit shift.", "charges_and_bond_orders": "Intrinsic charges and spin populations come from the DFT code's own form of intrinsic atomic orbitals, and bond orders are Wiberg–Mayer indices in similar orbitals.", "spin_orbit_coupling": "Its shift is that of self-consistent two-component PBE0, in a triple-zeta basis with spin–orbit core potentials on heavy atoms. A light degenerate radical has its first-order lowering instead, and a free F, Cl or Br atom has its hydride's shift plus that lowering (an atom's from the DFT code's built-in PBE atom)."}, "check_against_measurements": "This reaction counts as unchecked, as the check had too few cases like it. On 30 measured transition metals' bond enthalpies (nearly all to F, Cl or methyl, and none of them to Zr or Hf), ωB97M-V is off by a mean of 18 kJ/mol (4.8%), and passes the marks that were set beforehand.", "check_of_the_search": "Of 139 random reactions that were searched again, with 2.5 times the effort and other random starts, 0 of 263 species and 2 of 32 saddles came out over 4 kJ/mol lower. The largest fall in a barrier was 41 kJ/mol (13%). The reaction enthalpies moved by a mean of 0.1 kJ/mol (0.04%). That leaves out 1 whose repeat hadn't ended.", "doubts": ["Some of these results are doubtful; see the notes after them."], "products_less_reactants": {"enthalpy_at_298_K_kJ_per_mol": {"ωB97M-V": 435.0, "PBE0-D3(BJ)": 445.7, "r²SCAN-D4": 449.4, "ωB97M(2)": 442.4, "CCSD(T)": 427.5}, "agreement": "The 5 values agree on its sign. They span 22 kJ/mol, or 5% of ωB97M-V's.", "its_parts_kJ_per_mol": {"ωB97M-V electronic energy": 454.2, "spin–orbit shift": -19.0, "PBE0-D3(BJ) zero-point energy": -1.6, "heating to 298 K": 1.3}, "PBE0-D3(BJ)_entropy_at_298_K_J_per_mol_K": 105, "ωB97M-V_Gibbs_energy_at_1_bar_kJ_per_mol": {"298 K": 404, "500 K": 381, "700 K": 359}, "D3(BJ)_dispersion's_part_of_PBE0's_value_kJ_per_mol": 5.0}, "the_broken_bond_in_PBE0-D3(BJ)": {"ligand": "Br", "distances_Å": {"La–Br": 2.7}, "bond_order": 1.14, "relaxed_force_constant_N_per_m": 146, "ligand's_intrinsic_charge_e": -0.34, "ligand's_Bader_charge_e": -0.68, "electronic_energy_to_part_the_unrelaxed_fragments_kJ_per_mol": 463, "their_relaxation_afterwards_kJ_per_mol": {"the rest": 0, "the ligand": 0}}, "ceilings_on_the_rate": {"method": "A rough ceiling, as no path was searched: the equilibrium constant, times the rate at which the two products would rejoin if every collision of hard spheres 5 Å across did so, and at most kT/h. A barrier to rejoining, a change of spin or the need to line up makes the real rate lower, perhaps by powers of ten. It's the forward rate alone, in the high-pressure limit, so a small molecule at a reactor's pressure can be far slower, and a surface far faster. The rates aren't checked against measurements, and an error of 10 kJ/mol changes one 8-fold at 300 °C. The methods share their entropies, whose error can be tenfold too, and isn't in the spread.", "200 °C": {"log10_of_the_rate_per_s": {"ωB97M-V": -32.7, "PBE0-D3(BJ)": -33.9, "r²SCAN-D4": -34.3, "ωB97M(2)": -33.6, "CCSD(T)": -31.9}, "spread_across_methods_in_powers_of_ten": 2.4, "in_ωB97M-V": {"set_by": "the products' parting", "ΔH_kJ_per_mol": 435, "log10_of_the_prefactor_of_exp(−ΔH/RT)_per_s": 15.3}}, "300 °C": {"log10_of_the_rate_per_s": {"ωB97M-V": -24.4, "PBE0-D3(BJ)": -25.3, "r²SCAN-D4": -25.7, "ωB97M(2)": -25.0, "CCSD(T)": -23.7}, "spread_across_methods_in_powers_of_ten": 2.0, "in_ωB97M-V": {"set_by": "the products' parting", "ΔH_kJ_per_mol": 435, "log10_of_the_prefactor_of_exp(−ΔH/RT)_per_s": 15.3}}, "400 °C": {"log10_of_the_rate_per_s": {"ωB97M-V": -18.5, "PBE0-D3(BJ)": -19.3, "r²SCAN-D4": -19.6, "ωB97M(2)": -19.0, "CCSD(T)": -17.9}, "spread_across_methods_in_powers_of_ten": 1.7, "in_ωB97M-V": {"set_by": "the products' parting", "ΔH_kJ_per_mol": 435, "log10_of_the_prefactor_of_exp(−ΔH/RT)_per_s": 15.3}}}, "species": [{"species": "LaBr2", "name": "lanthanum dibromide", "formula": "Br2La", "spin": "doublet", "⟨S²⟩_in_ωB97M-V": 0.751, "starts_relaxed": {"by the learned potential": 8, "by DFT, until clearly higher": 3}, "in_PBE0-D3(BJ)": {"bonds_to_the_centre": [{"ligand": "Br", "count": 2, "distances_Å": {"La–Br": 2.7}, "bond_order": 1.14, "relaxed_force_constant_N_per_m": 146, "ligand's_intrinsic_charge_e": -0.34}], "angles_degrees": {"Br–La–Br": [117]}, "centre's_charge_e": {"intrinsic": 0.67, "Bader": 1.36}, "centre's_intrinsic_spin_population": 1.02, "dipole_moment_D": 5.07, "highest_filled_level_eV": -4.41, "orbital_gap_eV": 2.19, "zero_point_energy_kJ_per_mol": 2.9, "entropy_at_298_K_J_per_mol_K": 338, "strongest_harmonic_infrared_bands_[cm⁻¹,km/mol]": [[214, 24], [232, 63]], "atoms_Å": "La 0.000 0.000 0.000; Br 2.478 1.073 -0.015; Br -1.876 1.267 -1.472"}}, {"species": "LaBr", "name": "lanthanum monobromide", "formula": "BrLa", "spin": "singlet", "⟨S²⟩_in_ωB97M-V": 0.403, "spins_tried": ["singlet", "triplet"], "electronic_energies_of_other_low_spins_over_this_one_kJ_per_mol": {"triplet": {"ωB97M-V": 12.4, "PBE0-D3(BJ)": -1.9, "r²SCAN-D4": -3.3, "ωB97M(2)": 11.1}}, "starts_relaxed": {"by the learned potential": 18, "by DFT, until clearly higher": 2}, "in_PBE0-D3(BJ)": {"bonds_to_the_centre": [{"ligand": "Br", "count": 1, "distances_Å": {"La–Br": 2.67}, "bond_order": 1.24, "relaxed_force_constant_N_per_m": 152, "ligand's_intrinsic_charge_e": -0.29}], "centre's_charge_e": {"intrinsic": 0.29, "Bader": 0.68}, "centre's_intrinsic_spin_population": 0.0, "dipole_moment_D": 4.2, "highest_filled_level_eV": -4.22, "orbital_gap_eV": 2.42, "zero_point_energy_kJ_per_mol": 1.3, "entropy_at_298_K_J_per_mol_K": 268, "strongest_harmonic_infrared_bands_[cm⁻¹,km/mol]": [[225, 33]], "atoms_Å": "La 0.000 0.000 0.000; Br -2.637 0.048 -0.421"}}, {"species": "Br", "name": "bromine atom", "formula": "Br", "smiles": "[Br]", "spin": "doublet", "⟨S²⟩_in_ωB97M-V": 0.752}], "notes_on_the_results": {"doubts": ["In ωB97M-V, LaBr is a mixture of spins (⟨S²⟩ is 0.40, against 0.00 for a pure singlet), and its energy isn't corrected for that.", "The methods disagree on the spin of LaBr: the triplet is lower in PBE0-D3(BJ) and r²SCAN-D4. Every value is for the singlet."]}, "run_times": ["search over shapes, conformers and spins, with the learned potential OrbMol-v2, 2 runs (2 to 3 atoms): 11 s each on 4 vCPUs (AMD EPYC).", "PBE0-D3(BJ) relaxations and vibrations, in the DFT code, 3 runs (1 to 3 atoms): 7 to 1,051 s each on 4 vCPUs (AMD EPYC, Intel Xeon).", "single points in four functionals, with PBE0's charges and bond orders, in the DFT code, 4 runs (1 to 3 atoms): 12 to 264 s each on 4 vCPUs (AMD EPYC, Intel Xeon).", "PBE0 single points without and with spin–orbit coupling, in the DFT code, 3 runs (2 to 3 atoms): 3 to 54 s each on 4 vCPUs (AMD EPYC).", "CCSD(T) in a triple-zeta basis, and MP2 in a quadruple-zeta one, in the DFT code, 2 runs (2 to 3 atoms): 13 to 292 s each on 8 vCPUs (AMD EPYC).", "CCSD(T) in a triple-zeta basis, and MP2 in a quadruple-zeta one, in the DFT code (1 atoms): 4 s on 4 vCPUs (AMD EPYC).", "PBE0-D3(BJ) single points of the two unrelaxed fragments, in the DFT code (2 atoms): 47 s on 4 vCPUs (AMD EPYC)."]}